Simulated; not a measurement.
{"formula": "Ca2Co(BO3)2", "space_group": "C2/m", "property": "magnetic ordering temperature, exchange couplings and magnons", "method": {"name": "r²SCAN+U (U = 2.3 eV on Co) fit to collinear orders' energies, with a classical Monte Carlo", "program": "The DFT code and UppASD 6.0.2", "known_error": "On oxides and fluorides with a U it was mostly too low, and came within a quarter of the measured ordering temperature for 7 of 9 in our first test but only 1 of 11 in a second, where it gave 0.1 to 2 times the measured one, and it was far too high for a ferromagnetic iodide."}, "notes": ["The couplings are from the energies of collinear orders, with the relaxed crystal held. 10 runs were made, in cells of up to 22 atoms. The k-meshes have 40 to 50 points.", "They are fitted to E = −Σ J e·e over pairs of unit vectors, so a positive J favours parallel spins. There are 5 couplings, out to 7.8 Å, which take in those of longer bonds. They have as many terms as there are energies, so nothing tests the fit.", "The Curie–Weiss temperature is much rougher than an ordering temperature, and can have the wrong sign where couplings compete.", "A coupling's neighbours are the number of such pairs that an atom of its first site has, on average.", "With the same couplings, quantum spins S would have mean-field and Curie–Weiss temperatures (S + 1)/S times as large as these classical ones.", "With a U the couplings and magnons may still be too strong. Classical spins order too low, which can hide that in the temperature.", "The remaining notes are on the crystal's structure and ground state.", "In our tests on oxides, the gap in r²SCAN with a U missed measured ones by 0.5 eV on average, and was about as often too wide as too narrow.", "r²SCAN+U can choose the wrong magnetic order, or give one to a crystal that really has none."], "caution": "Some of these results are doubtful; see the notes after them.", "values": {"neel_temperature_K": null, "mean_field_temperature_K": 26, "curie_weiss_temperature_K": -23, "model_keeps_the_order": true, "magnon_bandwidth_meV": 4.6, "fastest_magnon_speed_km_per_s": 3.1, "mean_spins_with_what_they_induce_μB": {"Co": 3.0}, "chief_couplings": [{"pair": "Co–Co", "distance_Å": 5.01, "neighbours": 4, "spins": "half opposed", "J_meV": 0.15}, {"pair": "Co–Co", "distance_Å": 5.05, "neighbours": 2, "spins": "opposed", "J_meV": -2.9}, {"pair": "Co–Co", "distance_Å": 5.93, "neighbours": 2, "spins": "opposed", "J_meV": -0.41}, {"pair": "Co–Co", "distance_Å": 6.03, "neighbours": 4, "spins": "half opposed", "J_meV": 0.01}, {"pair": "Co–Co", "distance_Å": 7.79, "neighbours": 4, "spins": "parallel", "J_meV": -0.01}]}, "structure": {"cell": {"a": 8.651, "b": 5.053, "c": 5.929, "beta": 117.69}, "sites": [["Ca", "4i", 0.2029, 0, 0.6832], ["Co", "2a", 0, 0, 0], ["B", "4i", 0.4497, 0, 0.2422], ["O", "4i", 0.2727, 0, 0.1349], ["O", "8j", 0.0439, 0.2663, 0.2944]], "relaxed_in": "r²SCAN+U (U = 2.3 eV on Co)", "starting_structure": "a calculated one from the Alexandria database"}, "ground_state": {"method": "r²SCAN+U", "program": "dft", "energy_above_hull_meV_per_atom": 20, "magnetic_order": "antiferromagnetic"}, "notes_on_the_results": {"notes": ["All of one atom's couplings add up to: Co +6.59 meV. In such a sum each counts as positive where it favours this order. In the model, parallel spins lie 6.3 meV per spin above this order, with the structure held.", "In the model this order is stable against every small turn, so no spiral, canting or other order lies lower.", "In a classical Monte Carlo (UppASD) it orders at 7.8 K, against 26 K in mean field. In one direction the order has next to no stiffness, so the Monte Carlo's figure depends much on the shape of the sample that was simulated, and isn't given as a value.", "The magnons are from linear spin-wave theory without anisotropy. The long waves' speed in the slowest direction couldn't be settled."]}, "run_times": {"this_property": ["r²SCAN+U single point, 4 runs (22 atoms, spin-polarised): from 9 s to 21 s (both of those: 48 k-points) on 16 vCPUs (AMD EPYC), summing to 55 s.", "r²SCAN+U single point, 6 runs (22 atoms, spin-polarised): from 11 s (50 k-points) to 16 s (48 k-points) on 4 vCPUs (AMD EPYC), summing to 80 s.", "UppASD, classical Heisenberg Monte Carlo temperature scan with the model's ground state and spin waves (2 spins and 16 couplings per cell, supercells of some thousands of spins): 42 s on 16 vCPUs (AMD EPYC).", "Together these used 31 vCPU-minutes."]}}